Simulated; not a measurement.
{"formula": "Ga3AlO6", "space_group": "P-1", "property": "point defect", "of": {"defect": "Si on Al's site"}, "method": {"name": "HSE06 supercell at one k-point, with the atoms held where r²SCAN left them after a search in PBEsol, and corrected for its size", "program": "VASP 6.6.1, with our DFT code for the band gap and the permittivities, and pydefect 0.10.1 for the correction", "known_error": "Twenty donors' levels were 0.13 eV from measured ones on average, but the eight deeper than 0.1 eV were 0.3 off and the worst 1.2."}, "notes": ["Charges from +1 to −1 were calculated, in a supercell of 100 atoms whose images lie 10.4 Å apart. There, at one mean-value k-point, away from Γ, VASP relaxed nine defect structures with PBEsol, and then, with r²SCAN, the best at each charge that the defect held. A relaxation stops, often at its first step in the second functional, once it is predicted to gain under 4 meV more in the first or 8 meV in the second, and that gain is counted. One that runs out of steps may have up to 50 meV left. The size correction (after Kumagai and Oba) uses a static permittivity of 9.2 to 11.9 by axis.", "Only the nearest neighbours are listed, so longer bonds may be left out.", "The remaining notes are on the crystal's structure and ground state.", "The gap in r²SCAN is typically 20 to 30% too narrow, by our tests."], "caution": "Some of these results are doubtful; see the notes after them.", "values": {"host_band_gap_eV": 4.63, "stable_charges": [1, 0], "transition_levels": [{"charges": "+1/0", "above_valence_band_eV": 4.59, "below_conduction_band_eV": 0.04, "kind": "shallow donor"}]}, "structure": {"cell": {"a": 6.001, "b": 6.244, "c": 6.498, "alpha": 71.31, "beta": 62.51, "gamma": 76.06}, "sites": [["Ga", "2i", 0.0764, 0.3186, 0.1892], ["Ga", "2i", 0.1054, 0.1787, 0.7049], ["Ga", "2i", 0.401, 0.8149, 0.2957], ["Al", "2i", 0.4206, 0.6808, 0.8207], ["O", "2i", 0.0618, 0.6551, 0.0613], ["O", "2i", 0.1294, 0.9929, 0.248], ["O", "2i", 0.2335, 0.3286, 0.3884], ["O", "2i", 0.2851, 0.6709, 0.6145], ["O", "2i", 0.3706, 0.998, 0.7633], ["O", "2i", 0.4497, 0.352, 0.9365]], "relaxed_in": "r²SCAN", "starting_structure": "an ordered model of a disordered alloy, made by putting other elements into a structure from the Materials Project or the Crystallography Open Database and relaxing it with the learned potential PET-OMat"}, "ground_state": {"method": "r²SCAN", "program": "our DFT code", "energy_above_hull_meV_per_atom": 3, "magnetic_order": "none"}, "notes_on_the_results": {"notes": ["VASP then ran HSE06 on two of the defect's structures and on the perfect cell, with the atoms held. Those are the states that were stable in r²SCAN or might become so, and the hybrid hasn't tested any other charge. The valence-band top is the perfect cell's highest level, moved by r²SCAN's step from its k-point to the true top, and the gap of 4.6 eV is HSE06's by our DFT code.", "As the Fermi level rises through the gap, the defect's charge goes from +1 to 0. (+1/0) is shallow: no deeper state of its electron was found, and a hydrogen-like model with a calculated band mass of 0.31 free-electron masses binds it by roughly 0.039 eV. No negative state was found to be stable in the gap.", "Counting from the valence-band top, the study from r²SCAN's energies, in the same gap, has (+1/0) shallow, about 0.039 eV from the conduction-band bottom by a hydrogen-like model.", "At a charge of +1, it has 6 O at 1.77 to 1.90 Å, where Al had 6 O at 1.87 to 2.00 Å.", "In HSE06 some of the charge is in a band at a charge of 0, so that state is left out.", "At a charge of −1 the extra electrons spread widely from each of the search's usual starting structures that settled in PBEsol, whose conduction band lies too low. So four distorted starting structures were relaxed again at a k-point where that band lies 1.01 eV higher. The lowest structure that kept those electrons localised was relaxed in r²SCAN at the usual k-point, and kept them there too.", "These further numbers aren't settled. A state at a charge of 0 isn't counted, since some of the charge is in a band. If it is counted, then by HSE06's own states, at +1 and 0, (+1/0) lies 0.31 eV inside the conduction band. The energy of so spread an electron depends on the cell. At its one k-point, the perfect crystal's lowest empty level lies 0.68 eV above the conduction-band bottom, and the electron gains up to 0.13 eV by exchange with itself.", "A shallow level's depth isn't the hybrid's own, since the model takes its mass and permittivity from the study in r²SCAN. HSE06 often makes so wide a gap too narrow, by a few tenths of an eV or, in the widest, by over 2 eV, so levels may lie further from one edge or both than is given, and one just inside the true gap may be missed."]}, "run_times": {"this_property": ["Our DFT code, r²SCAN single point (20 atoms, 48 k-points): 13 s on 4 vCPUs (AMD EPYC).", "Our DFT code, HSE06 single point with band energies (20 atoms, 3×3×3 k-mesh, bands at 2 k-points): 47 s on 16 vCPUs (AMD EPYC).", "Our DFT code, r²SCAN single point with band energies (20 atoms, 100 k-points, bands at 4 k-points): 10 s on 16 vCPUs (AMD EPYC).", "Our DFT code, r²SCAN DFPT Γ-point phonons, permittivity and Born charges with their ground state (20 atoms, 48 k-points, further k-points of its own for the field's response): 53 s on 16 vCPUs (AMD EPYC).", "pydefect, finite-size charge corrections, 10 runs: 2 to 3 s each on 4 vCPUs, summing to 24 s.", "Its runs, timed or not, include those on the perfect crystal, and the semilocal search for the defect's structures."]}}